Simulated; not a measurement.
{"formula": "Mg16Al12Si", "space_group": "Cm", "property": "plasma frequency and Fermi velocity", "method": {"name": "r²SCAN", "program": "The DFT code and BoltzTraP2 26.3.1", "known_error": "In our tests on 28 metals, its plasma frequencies missed the measured ones by 13% in the median and were mostly too high, most of all in the magnets Fe and FeSn, at 1.7 and 2.6 times the measured."}, "notes": ["BoltzTraP2 interpolated the bands from 5848 irreducible k-points. The sums over the Fermi surface are at 300 K, without spin–orbit coupling. The plasma frequency is Drude's, unscreened. All electrons are taken to have one mean free path λ, which isn't calculated. Correlations that make electrons heavier are left out."], "values": {"plasma_frequency_eV": 3.69, "rms_fermi_velocity_1e5_m_per_s": 5.36, "resistivity_times_mean_free_path_1e-16_ohm_m2": 21.6, "lowest_plasma_frequency_eV": 3.56, "highest_plasma_frequency_eV": 3.92, "resistivity_times_mean_free_path_along_best_axis_1e-16_ohm_m2": 19.6, "resistivity_times_mean_free_path_along_worst_axis_1e-16_ohm_m2": 23.4}, "structure": {"cell": {"a": 10.401, "b": 14.545, "c": 9.001, "beta": 123.87}, "sites": [["Mg", "2a", 0, 0, 0], ["Mg", "2a", 0.0042, 0, 0.3508], ["Mg", "2a", 0.3151, 0, 0.0577], ["Mg", "2a", 0.3637, 0, 0.678], ["Mg", "4b", 0.0187, 0.3118, 0.6637], ["Mg", "4b", 0.0448, 0.3678, 0.357], ["Mg", "4b", 0.203, 0.2026, 0.0283], ["Mg", "4b", 0.3306, 0.3231, 0.3589], ["Mg", "4b", 0.3487, 0.3396, 0.7502], ["Mg", "4b", 0.4483, 0.1531, 0.9504], ["Al", "2a", 0.6436, 0, 0.1824], ["Al", "2a", 0.8223, 0, 0.5405], ["Al", "4b", 0.0976, 0.0934, 0.715], ["Al", "4b", 0.1843, 0.1865, 0.5301], ["Al", "4b", 0.2338, 0.4068, 0.991], ["Al", "4b", 0.2668, 0.0921, 0.3333], ["Al", "4b", 0.4988, 0.3128, 0.1625], ["Si", "2a", 0.6685, 0, 0.6965]], "relaxed_in": "r²SCAN", "starting_structure": "a calculated one from the Alexandria database"}, "ground_state": {"method": "r²SCAN", "program": "dft", "energy_above_hull_meV_per_atom": 36, "magnetic_order": "none"}, "notes_on_the_results": {"notes": ["The plasma frequency is 3.92 eV at 9° from c, 3.59 along b and 3.56 at 9° from the normal to the bc plane, with a root mean square of 3.69. On their own k-mesh, these sums have 0.35 states per eV and atom at the Fermi level.", "The resistivity times λ is 19.6 × 10⁻¹⁶ Ω m² at 2° from c, 22.2 at 2° from the normal to the bc plane and 23.4 along b, with a harmonic mean of 21.6."]}, "run_times": {"this_property": ["r²SCAN single point with band energies, 16 runs (29 atoms, 90 k-points): from 28 s (bands at 52 k-points) to 6.0 min (bands at 1,031 k-points) on 16 vCPUs, summing to 37 min.", "BoltzTraP2, band interpolation and Boltzmann transport, 5 runs (29 atoms): from 3 s (9 bands, 52 irreducible k-points) to 25 s (10 bands, 2,062 irreducible k-points) on 4 vCPUs (Intel Xeon), summing to 45 s.", "BoltzTraP2, band interpolation and Boltzmann transport (29 atoms, 10 bands, 5,848 irreducible k-points): 1.7 min on 32 vCPUs (AMD EPYC).", "Together these used 11 vCPU-hours."]}}